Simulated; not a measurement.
{"formula": "YPd2Ge2", "space_group": "I4/mmm", "property": "dilute substitutional solute", "of": {"solute": "Ru"}, "method": {"name": "r²SCAN supercell, relaxed in a fixed cell and corrected for its strain", "program": "dft", "known_error": "In pure non-magnetic metals, plain r²SCAN missed 22 measured heats of solution by 0.13 eV on average and up to 0.5, 32 changes of volume by 0.6 Å³ and up to 3.8, with transition metals' the worst, and 18 bindings with a vacancy by 0.07 eV and up to 0.2, and all three heats at saturation were 0.3 to 0.7 eV too high; no compound was checked."}, "notes": ["One atom of Ru took the place of one of Pd or Ge or Y in a supercell of 50 atoms that repeats every 9.5 Å, and the atoms were relaxed in the fixed cell. Each of three unlike sites was calculated."], "caution": "Some of these results are doubtful; see the notes after them.", "values": {"replaces": "Pd", "heat_of_solution_from_its_element_eV": -0.47, "chemical_potential_of_the_replaced_atom_for_that_heat_from_its_element_eV": -0.97, "heat_of_solution_at_saturation_eV": 0.17, "change_of_volume_Å3_per_solute_atom": -2.0}, "structure": {"cell": {"a": 4.233, "c": 10.152}, "sites": [["Y", "2a", 0, 0, 0], ["Pd", "4d", 0, 0.5, 0.25], ["Ge", "4e", 0, 0, 0.3806]], "relaxed_in": "r²SCAN", "starting_structure": "a calculated one from the Open Quantum Materials Database"}, "ground_state": {"method": "r²SCAN", "program": "dft", "energy_above_hull_meV_per_atom": 0, "magnetic_order": "none"}, "notes_on_the_results": {"notes": ["Its heat of solution on Pd is −0.47 eV, counted from hcp Ru (space group P6_3/mmc), so dissolving it gives off heat. That is for the growth of the host that favours the solute most, with a chemical potential, counted from the element at 0 K, of −0.97 eV for Pd, in equilibrium with solid Y₅Pd₄Ge₆ (structure by analogy) and solid Y₂PdGe₆ (structure by analogy). The heat would be 1.64 eV on Ge and 2.11 eV on Y, in the growth that favours each. So those differences needn't be site preferences. The Ru prefers the site of Pd to that of Ge by 2.44 eV where the host is grown poorest in Pd, the site of Pd to that of Ge by 1.80 eV where it is poorest in Ge, and the site of Pd to that of Ge by 2.33 eV where it is poorest in Y. At saturation the heat on Pd is 0.17 eV, with chemical potentials, counted from the elements at 0 K, of −0.31 eV for Ru and −0.64 eV for Pd, in equilibrium with solid YRu₂Ge₂ from the Materials Project. The higher the heat at saturation, the less dissolves.", "With the Ru on Pd, relaxing moves the nearest atoms: 4 Ge by 0.05 Å inwards on average; 4 Pd by 0.03 Å inwards on average. The Ru stays on the site, and as nearest neighbours has 4 Ge at 2.45 Å and 4 Pd at 2.95 to 2.98 Å. By the cell's stress and the host's bulk modulus, each atom of Ru would shrink the crystal by 2.0 Å³, or 11% of a mean atom's volume. The Ru has next to no moment.", "On Ge the Ru would change the volume by +1.5 Å³, and has 1 Ge at 2.27 Å and 4 Pd at 2.67 Å. On Y it would change the volume by −1.7 Å³, ends 1.17 Å off the site, and has 4 Ge at 2.56 to 2.59 Å, 2 Pd at 2.87 Å and 1 Y at 2.99 Å.", "No site between the atoms was calculated. Each cell was relaxed again after the Ru had been pushed 0.3 Å off its place, so that no symmetry could hold it. That lowered the cell's energy by 0.63 eV for the lone Ru on Y, and the results above are for that form. A lower form may still have been missed. Zero-point motion and the entropy of vibrations are left out.", "The remaining notes are on the crystal's structure and ground state.", "Learned potentials relaxed some other structures of this formula and put them higher, and DFT didn't calculate them, so one may still be lower."]}, "run_times": {"this_property": ["Choice of a supercell: 3 s on 16 vCPUs (AMD EPYC).", "r²SCAN single point, 11 runs: from 27 s (5 atoms, 1,750 k-points) to 6.5 min (50 atoms, 175 k-points, spin-polarised) on 16 vCPUs (AMD EPYC), summing to 28 min.", "r²SCAN relaxation in a fixed cell, 12 runs (50 atoms, 18 k-points): from 31 s (4 steps) to 4.4 min (spin-polarised, 9 steps) on 16 vCPUs (AMD EPYC), summing to 18 min.", "Together these used 12 vCPU-hours.", "Its runs, timed or not, include those on the perfect crystal, but not any shared ones behind its elements' energies and its competing phases."]}}